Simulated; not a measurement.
{"formula": "Rb4LaCe3S8", "space_group": "R-3m", "property": "relaxed structure and formation energy", "method": {"name": "r²SCAN+rVV10", "program": "dft", "known_error": "On compounds with a large volume per atom in our tests, it missed measured formation enthalpies by 0.06 eV per atom and volumes by 1.7% on average. Its competing phases and elements may have used any of our builds. Put on one zero, their energies agreed within 0.13 meV per atom in nine of ten, but about one magnetic run in fifty ended in another state."}, "notes": ["A learned potential took the relaxation's first steps, and DFT finished it. No distortion of lower symmetry was looked for, except any that an order of spins or orbitals brings, so the crystal may be unstable against one.", "The hull is built from a list of measured and predicted phases of these elements, in the same method. Most of those were relaxed by a learned potential and then loosely by DFT, which in a few left the potential's cell as it was.", "A label such as Rb1 counts that element's sites, in the structure's order.", "The formation energy is relative to bcc Rb, double hcp La, fcc Ce and orthorhombic S₈.", "Our list of phases has no other structure of this formula, so none was compared.", "r²SCAN leaves the 4f electron of trivalent Ce at the Fermi level, which can make an insulator a metal. A partly filled 4f shell has several states in r²SCAN, and a calculation can end in one that is up to 0.1 eV per atom above the lowest.", "r²SCAN+rVV10 can choose the wrong magnetic order, or give one to a crystal that really has none.", "The moment on Ce is the spin alone, without the orbital moment, which opposes the spin and is usually larger."], "caution": "Some of these results are doubtful; see the notes after them.", "values": {"formation_energy_eV_per_atom": -2.143, "energy_above_hull_meV_per_atom": 0, "cohesive_energy_eV_per_atom": 4.97, "band_gap_eV": 0.84, "density_g_per_cm3": 4.03, "volume_Å3_per_atom": 29.79, "magnetic_order": "ferromagnetic", "kind_of_order_is_decided_in_this_method": false, "net_moment_μB_per_formula_unit": 3.0, "dimensions_of_bonding": 3, "is_polar": false, "nearest_neighbours_Å": {"Ce–S": 2.88, "La–S": 2.91, "Rb–S": 3.34}, "neighbours": {"Rb1": "6 S at 3.34 Å [RbS₆ octahedron, angles 79 to 101°]", "Rb2": "6 S at 3.36 Å [RbS₆ octahedron, angles 79 to 101°]", "La": "6 S at 2.91 Å [LaS₆ octahedron, angles 85 to 95°]", "Ce": "6 S at 2.88 Å [CeS₆ octahedron, angles 85 to 95°]", "S1": "3 Ce at 2.88 Å and 3 Rb at 3.36 Å", "S2": "2 Ce at 2.88 Å, 1 La at 2.91 Å and 3 Rb (1 at 3.34 and 2 at 3.36 Å)"}, "lowest_mixture_of_other_formulas": [{"formula": "RbCeS2", "space_group": "R-3m", "share_of_atoms": 0.75, "formation_energy_eV_per_atom": -2.128, "structure_is_from": "the Materials Project"}, {"formula": "RbLaS2", "space_group": "R-3m", "share_of_atoms": 0.25, "formation_energy_eV_per_atom": -2.191, "structure_is_from": "the Materials Project"}], "energy_above_that_mixture_meV_per_atom": 0}, "structure": {"cell": {"a": 8.512, "c": 22.786}, "sites": [["Rb", "3a", 0, 0, 0], ["Rb", "9e", 0.5, 0, 0], ["La", "3b", 0, 0, 0.5], ["Ce", "9d", 0.5, 0, 0.5], ["S", "6c", 0, 0, 0.233], ["S", "18h", 0.1654, 0.8346, 0.1]], "relaxed_in": "r²SCAN+rVV10", "before_relaxation": {"source": "a calculated one from the Alexandria database", "space_group": "R-3m", "cell": {"a": 8.541, "c": 23.021}, "sites": [["Rb", "3a", 0, 0, 0], ["Rb", "9e", 0.5, 0, 0], ["La", "3b", 0, 0, 0.5], ["Ce", "9d", 0.5, 0, 0.5], ["S", "6c", 0, 0, 0.2317], ["S", "18h", 0.1649, 0.8351, 0.1011]]}}, "notes_on_the_results": {"notes": ["The lowest orders that were compared lie within 1 meV per magnetic atom of each other, so in this method the crystal would order only below about 10 K, if at all, unless other pairs of spins couple more strongly.", "Through its 6 S, La shares edges with 6 Ce. Through its 6 S, Ce shares edges with 2 La and 4 Ce. That count leaves out Rb.", "The magnetic order is undecided, since the lowest states are too close to rank with confidence.", "Whether the band gap is direct is left open, since the calculated cell is nearly 4 copies of a smaller one, whose bands it folds together.", "Beside the open 4f shell of trivalent Ce, the gap in r²SCAN+rVV10 usually opens at the 4f levels, and one of this size was typically a third of HSE06's in our tests."]}, "run_times": {"relaxation_and_ground_state": ["The learned potential PET-MAD, first guess at the structure, which DFT may not use (16 atoms): 26 s on 4 vCPUs (AMD EPYC).", "r²SCAN+rVV10 single point, 2 runs (16 atoms): 27 s (50 k-points, light settings) and 38 s (25 k-points, spin-polarised) on 4 vCPUs (Intel Xeon).", "r²SCAN+rVV10 single point, 3 runs (32 atoms, spin-polarised): from 8 s (25 k-points, light settings) to 64 s (54 k-points) on 16 vCPUs, summing to 2.2 min.", "r²SCAN+rVV10 relaxation (16 atoms, 50 k-points, spin-polarised, 5 steps): 3.5 min on 16 vCPUs (Intel Xeon).", "r²SCAN+rVV10 single point, 6 runs (16 atoms, spin-polarised): from 24 s (50 k-points, light settings) to 2.6 min (108 k-points) on 16 vCPUs, summing to 7.3 min.", "r²SCAN+rVV10 single point with band energies, 2 runs (16 atoms, 108 k-points, spin-polarised): 57 s (bands at 8 k-points) and 58 s (bands at 50 k-points) on 16 vCPUs (AMD EPYC).", "Together these used 4.1 vCPU-hours."]}}